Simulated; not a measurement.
{"formula": "Fe2SbI8", "space_group": "Cm", "property": "relaxed structure and formation energy", "method": {"name": "r²SCAN+U+rVV10 (U = 2.5 eV on Fe)", "program": "our DFT code", "known_error": "On oxides and halides with a U in our tests, it missed measured formation enthalpies by 0.03 eV per atom and volumes by 2% on average. Its competing phases and elements may have used any of our builds. Put on one zero, their energies agreed within 0.13 meV per atom in nine of ten, but about one magnetic run in fifty ended in another state."}, "notes": ["A learned potential took the relaxation's first steps, and DFT finished it. No distortion of lower symmetry was looked for, except any that an order of spins or orbitals brings, so the crystal may be unstable against one.", "The values with spin–orbit coupling rest on a further run, with no atom moved and the spins started along c. All the others leave it out. In our tests on six compounds, our DFT code and VASP differed by 0.01 eV per atom on average in the coupling's effect on the formation energy.", "The hull is built from a list of measured and predicted phases of these elements, in the same method. Most of those were relaxed by a learned potential and then loosely by DFT, which in a few left the potential's cell as it was.", "The energies of the metals with a U, and of O₂, F₂ and Cl₂, each have a shift that is fitted to measured formation enthalpies.", "A label such as Fe1 counts that element's sites, in the structure's order.", "Our list of phases has no other structure of this formula, so none was compared.", "Its gap is called direct or indirect in the zone of the magnetic cell, which is twice as large as the crystal's primitive cell and folds its bands.", "In our tests on five chlorides and bromides, the gap in r²SCAN with a U was up to 1.5 eV too narrow.", "With spin–orbit coupling a gap in r²SCAN+U+rVV10 is usually too narrow, so it needn't be nearer the real one than the gap without.", "r²SCAN+U+rVV10 can choose the wrong magnetic order, or give one to a crystal that really has none.", "With a U, an order of the d orbitals can distort a crystal far more than it really does."], "caution": "Some of these results are doubtful; see the notes after them.", "values": {"formation_energy_eV_per_atom": -0.287, "energy_above_hull_meV_per_atom": 82, "band_gap_eV": 1.04, "gap_is_direct": false, "least_direct_gap_eV": 1.07, "density_g_per_cm3": 4.72, "volume_Å3_per_atom": 39.94, "magnetic_order": "antiferromagnetic", "kind_of_order_is_decided_in_this_method": true, "net_moment_μB_per_formula_unit": 0.0, "formation_energy_with_spin_orbit_eV_per_atom": -0.274, "band_gap_with_spin_orbit_eV": 0.92, "dimensions_of_bonding": 1, "is_polar": true, "nearest_neighbours_Å": {"Fe–I": 2.51, "Sb–I": 2.93}, "neighbours": {"Fe1": "4 I (1 at 2.54, 1 at 2.67 and 2 at 2.72 Å) [FeI₄ tetrahedron, angles 98 to 113°]", "Fe2": "4 I (1 at 2.51, 1 at 2.57 and 2 at 2.60 Å) [FeI₄ tetrahedron, angles 104 to 112°]", "Sb": "6 I at 2.93 to 3.15 Å [SbI₆ octahedron, angles 82 to 95°]", "I1, I2, I5 and I6": "1 Fe at 2.57 to 2.72 Å and 1 Sb at 2.93 to 3.15 Å (Fe–I–Sb 84 to 123°)", "I3 and I4": "1 Fe at 2.51 to 2.54 Å"}, "shortest_distances_of_other_pairs_Å": {"Fe–Sb": 3.79}, "lowest_mixture_of_other_formulas": [{"formula": "FeI2", "space_group": "C2/m", "share_of_atoms": 0.545, "formation_energy_eV_per_atom": -0.431, "structure_is_from": "the Materials Project"}, {"formula": "SbI3", "space_group": "R-3", "share_of_atoms": 0.364, "formation_energy_eV_per_atom": -0.367, "structure_is_from": "the Materials Project"}, {"formula": "I2", "share_of_atoms": 0.091}], "energy_above_that_mixture_meV_per_atom": 82}, "structure": {"cell": {"a": 14.837, "b": 8.506, "c": 6.97, "beta": 92.56}, "sites": [["Fe", "2a", 0, 0, 0], ["Fe", "2a", 0.3563, 0, 0.2272], ["Sb", "2a", 0.1747, 0, 0.6205], ["I", "2a", 0.0042, 0, 0.3832], ["I", "2a", 0.3606, 0, 0.8584], ["I", "2a", 0.5188, 0, 0.3436], ["I", "2a", 0.837, 0, 0.8704], ["I", "4b", 0.0989, 0.2417, 0.865], ["I", "4b", 0.2694, 0.2411, 0.3538]], "relaxed_in": "r²SCAN+U+rVV10 (U = 2.5 eV on Fe)", "before_relaxation": {"source": "a calculated one from the Open Quantum Materials Database", "space_group": "C2/m", "cell": {"a": 15.134, "b": 9.731, "c": 7.138, "beta": 90.74}, "sites": [["Fe", "4i", 0.1763, 0, 0.5998], ["Sb", "2a", 0, 0, 0], ["I", "4i", 0.1722, 0, 0.2373], ["I", "4i", 0.3352, 0, 0.6979], ["I", "8j", 0.089, 0.2071, 0.7455]]}}, "notes_on_the_results": {"notes": ["The crystal's relaxation began in space group C2/m with 11 atoms in the primitive cell, and didn't keep that symmetry.", "Through its 4 I, each Fe shares an edge with 1 Sb, and a corner with 1 Sb. Through its 6 I, Sb shares edges with 2 Fe, and corners with 2 Fe.", "The strongest bonds, judged by their lengths, form chains, and the shortest contact between those is I–I at 4.12 Å.", "The formation energy is relative to Fe's fitted energy, rhombohedral Sb and solid I₂.", "Occupations of the d shells' natural orbitals, out of 1 for each spin, with U = 2.5 eV on Fe: Fe2, majority 1.00 × 5 and minority 0.34, 0.32, 0.26, 0.14, 0.12; Fe1, majority 1.00 × 4, 0.99 and minority 0.98, 0.14, 0.11, 0.09, 0.05.", "The electrons with a U may settle in several states, and this is the lowest that a search found in this cell. The orbitals with a U have less symmetry than the starting structure, and the atoms were free to follow.", "Its band edges weren't searched for again with spin–orbit coupling, so its gap with that may be too wide."]}, "run_times": {"relaxation_and_ground_state": ["The learned potential PET-OMat, first guess at the structure, which DFT may not use (11 atoms): 10 s on 4 vCPUs (AMD EPYC).", "Our DFT code, r²SCAN+U+rVV10 single point, 6 runs (11 atoms): from 26 s to 57 s (both of those: 24 k-points, spin-polarised) on 4 vCPUs, summing to 3.8 min.", "Our DFT code, r²SCAN+U+rVV10 single point, 25 runs (spin-polarised): from 12 s (22 atoms, 8 k-points, light settings) to 69 s (22 atoms, 30 k-points, light settings) on 16 vCPUs, summing to 12 min.", "Our DFT code, r²SCAN+U+rVV10 search for the lowest filling of the orbitals, 3 runs (spin-polarised, light settings): from 88 s (22 atoms, 4 k-points) to 12 min (11 atoms, 6 k-points) on 4 vCPUs (Intel Xeon), summing to 18 min.", "Our DFT code, r²SCAN+U+rVV10 relaxation, 7 runs (spin-polarised): from 30 s (11 atoms, 48 k-points, 2 steps) to 2.8 min (22 atoms, 48 k-points, 6 steps) on 16 vCPUs (Intel Xeon), summing to 7.7 min.", "Our DFT code, r²SCAN+U+rVV10 single point with band energies, 4 runs (22 atoms, spin-polarised): from 18 s (8 k-points, bands at 11 k-points) to 3.5 min (48 k-points, bands at 61 k-points) on 16 vCPUs, summing to 8.6 min.", "Our DFT code, r²SCAN+U+rVV10+SOC single point with band energies (22 atoms, 8 k-points, bands at 11 k-points): 98 s on 16 vCPUs (Intel Xeon).", "Together these used 9.6 vCPU-hours."]}}